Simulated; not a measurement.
{"formula": "TiPd2Au2", "space_group": "P2_1/m", "property": "Mössbauer parameters", "of": {"nucleus": "197Au"}, "method": {"name": "r²SCAN", "program": "dft", "known_error": "Those of linear gold(I) were 11 to 38% too small, and those of square-planar gold(III) up to 1.9 mm/s off, most of all where the measured one is near zero."}, "notes": ["Spin–orbit coupling is left out, which can move the gradients at and beside Au. In our tests it moved some heavy elements' by next to nothing, and Bi's in Bi₂Se₃ by over half.", "Where the asymmetry is near 1, the signs and Vzz's axis say little.", "The line was fitted to shifts from −1.47 to +2.45 mm/s, so one outside that range may be further off."], "values": {"sites": {"Au1": {"isomer_shift_mm_per_s": null, "quadrupole_splitting_mm_per_s": -1.15, "Vzz_1e21_V_per_m2": -10.8, "asymmetry": 0.17, "Vzz_axis": "along a"}, "Au2": {"isomer_shift_mm_per_s": null, "quadrupole_splitting_mm_per_s": 0.63, "Vzz_1e21_V_per_m2": 5.14, "asymmetry": 1.0}}}, "structure": {"cell": {"a": 4.923, "b": 4.624, "c": 7.374, "beta": 108.49}, "sites": [["Ti", "2e", 0.0697, 0.25, 0.3064], ["Pd", "2e", 0.666, 0.25, 0.5042], ["Pd", "2e", 0.8661, 0.25, 0.9063], ["Au", "2e", 0.2507, 0.25, 0.6967], ["Au", "2e", 0.4605, 0.25, 0.1094]], "relaxed_in": "r²SCAN", "starting_structure": "a calculated one from the Alexandria database"}, "ground_state": {"method": "r²SCAN", "program": "dft", "energy_above_hull_meV_per_atom": 36, "magnetic_order": "none"}, "notes_on_the_results": {"notes": ["The parameters are for atoms at rest. Velocities are for the γ ray of 77.3 keV. The splitting has the sign of eQVzz, for the ground level's tabulated quadrupole moment Q of +547 mb (Stone, IAEA, INDC(NDS)-0833, 2021). A site's number counts its element's sites in the structure's order.", "At Au1 the isomer shift comes out as +2.97 mm/s.", "At Au2 the isomer shift comes out as +1.83 mm/s.", "At Au2 the asymmetry is so near 1 that the quadrupole splitting and Vzz have no sign.", "By Löwdin's projections in the DFT code, Au1's d orbitals hold 9.63 electrons, and dxy + dx²−y² − (dxz + dyz)/2 − dz² is −0.02, with z along the axis of Vzz; Au2's d orbitals hold 9.68 electrons, and dxy + dx²−y² − (dxz + dyz)/2 − dz² is +0.03, with z along the axis of Vzz. These counts move charge from anions to cations, so they compare only between sites with like neighbours, and to about 0.03 electron. A positive imbalance makes Vzz more positive, but uneven p orbitals, which aren't counted, often outweigh it.", "The isomer shift is against a source in Pt, from the density at the nucleus by a straight line that is fitted to the measured shifts of 12 sites. It misses those by nearly a fifth of their range, so the shift isn't given as a value.", "The remaining notes are on the crystal's structure and ground state.", "The crystal lies 36 meV per atom above another structure of this formula, one built by analogy with a form of TaPd₂Au₂, in space group C2/m."]}, "run_times": {"this_property": ["r²SCAN single point with electric field gradients (10 atoms, 2,448 k-points): 66 s on 16 vCPUs (Intel Xeon).", "r²SCAN single point with electric field gradients on a coarser k-mesh as a check (10 atoms, 1,200 k-points): 72 s on 16 vCPUs (Intel Xeon).", "r²SCAN single point (10 atoms, 576 k-points): 32 s on 16 vCPUs (Intel Xeon).", "Together these used 45 vCPU-minutes."]}}